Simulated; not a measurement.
{"reaction": "HfI4 + H2S → HfI3(SH) + HI", "what": "Exchange of I in hafnium tetraiodide with H2S, in the gas", "ligands": {"SH": "sulfanyl"}, "about": "Each species is calculated as one uncharged molecule in vacuum, in its lowest form found, whatever its form in a real solid, liquid or vapour. Molecules are chosen to fill series, and some have never been made.", "series": ["Exchange of I in MI4 with H2S, in the gas", "Exchange of X in HfX4 with H2S, in the gas", "Exchange of I in HfI4 with a co-reactant, in the gas"], "method": {"program": "The DFT code, in Gaussian basis sets, with all electrons and scalar relativity (X2C).", "structures": "Shapes, conformers and spins were searched with the learned potential OrbMol-v2. The lowest few of each spin were then relaxed in PBE0-D3(BJ), which also gave the harmonic vibrations. That used x2c-TZVPPall on C and H, and the energies' basis on other atoms.", "energies": "Single points on those structures, each with a search for lower electronic states, in x2c-TZVPPall (quadruple zeta from K on) with added diffuse functions, and with no counterpoise correction. Open shells are unrestricted, and so is a singlet where that lowers it. Each species has the spin that is lowest in ωB97M-V, which is the main method. ωB97M(2) is a double hybrid.", "CCSD(T)": "On restricted Hartree–Fock orbitals, in x2c-TZVPPall, plus MP2's change on going to x2c-QZVPPall with added diffuse functions. Hf to Hg instead have cc-pwCVTZ-PP and cc-pwCVQZ-PP, with core potentials. The valence is correlated, with any shells just under it, and the rest is frozen. It isn't extrapolated to a complete basis.", "thermal_terms": "An ideal gas at 1 bar, of rigid rotors with PBE0-D3(BJ)'s unscaled harmonic vibrations. The entropy of modes under about 100 cm⁻¹ is damped by Grimme's formula. Only one conformer counts, so entropies and free energies of floppy molecules are rough. All the methods share these terms, and the spin–orbit shift.", "charges_and_bond_orders": "Intrinsic charges and spin populations come from the DFT code's own form of intrinsic atomic orbitals, and bond orders are Wiberg–Mayer indices in similar orbitals.", "spin_orbit_coupling": "Its shift is that of self-consistent two-component PBE0, in a triple-zeta basis with spin–orbit core potentials on heavy atoms. A light degenerate radical has its first-order lowering instead, and a free F, Cl or Br atom has its hydride's shift plus that lowering (an atom's from the DFT code's built-in PBE atom)."}, "check_against_measurements": "This reaction counts as unchecked, as the check had too few cases like it. On 30 measured exchange enthalpies (nearly all the mean, per ligand, of replacing all of a centre's halides, methyls or hydrides with HF or water), ωB97M-V is off by a mean of 5 kJ/mol (11%), and passes the marks that were set beforehand.", "check_of_the_search": "Of 139 random reactions that were searched again, with 2.5 times the effort and other random starts, 0 of 263 species and 2 of 32 saddles came out over 4 kJ/mol lower. The largest fall in a barrier was 41 kJ/mol (13%). The reaction enthalpies moved by a mean of 0.1 kJ/mol (0.04%). That leaves out 1 whose repeat hadn't ended.", "products_less_reactants": {"enthalpy_at_298_K_kJ_per_mol": {"ωB97M-V": 48.4, "PBE0-D3(BJ)": 50.0, "r²SCAN-D4": 47.8, "ωB97M(2)": 55.9, "CCSD(T)": 54.6}, "agreement": "The 5 values agree on its sign. They span 8 kJ/mol, or 17% of ωB97M-V's.", "its_parts_kJ_per_mol": {"ωB97M-V electronic energy": 52.3, "spin–orbit shift": 0.8, "PBE0-D3(BJ) zero-point energy": -5.1, "heating to 298 K": 0.3}, "PBE0-D3(BJ)_entropy_at_298_K_J_per_mol_K": 25, "ωB97M-V_Gibbs_energy_at_1_bar_kJ_per_mol": {"298 K": 41, "500 K": 35, "700 K": 29}, "D3(BJ)_dispersion's_part_of_PBE0's_value_kJ_per_mol": 0.7}, "barrier": {"path": "One step, in the reactant's spin, in which one molecule of the co-reactant binds to the centre, and passes a hydrogen to the leaving ligand's donor atom. No other mechanism was searched, and one may be faster. Any complex of the two reactants isn't calculated here. Where a Lewis acid meets a base such as NH3 or H2O, the barrier from their complex can be higher by 100 kJ/mol or more.", "search": "It's the lowest found in 16 tries with the learned potential OrbMol-v2, refined in PBE0-D3(BJ). It was followed downhill to both sides in PBE0-D3(BJ) too.", "check_against_measurements": "This kind of step is unchecked, as the check had no such case. A check on 9 measured activation energies (of β-hydride elimination from alkyls of B, Al and Ga, and of the decay of SiH4, Si2H6 and GeH4) missed its marks, as only 5 gave a saddle in PBE0. With ωB97M-V added for such saddles, 9 of the same cases give one, and ωB97M-V is off by a mean of 10 kJ/mol (6.3%), and most on Si2H6, whose saddle lies under its products. Its changes between like molecules are 83% off, and too few are clear for a verdict.", "from_the_separate_reactants_to_the_saddle_without_tunnelling": {"enthalpy_at_298_K_kJ_per_mol": {"ωB97M-V": 69.0, "PBE0-D3(BJ)": 50.6, "r²SCAN-D4": 54.1, "ωB97M(2)": 74.3, "CCSD(T)": 72.3}, "agreement": "The 5 values agree on its sign. They span 24 kJ/mol, or 34% of ωB97M-V's.", "its_parts_kJ_per_mol": {"ωB97M-V electronic energy": 75.7, "spin–orbit shift": 0.7, "PBE0-D3(BJ) zero-point energy": -4.6, "heating to 298 K": -2.8}, "PBE0-D3(BJ)_entropy_at_298_K_J_per_mol_K": -131, "ωB97M-V_Gibbs_energy_at_1_bar_kJ_per_mol": {"298 K": 108, "500 K": 136, "700 K": 162}, "D3(BJ)_dispersion's_part_of_PBE0's_value_kJ_per_mol": -16.4}, "saddle_in_PBE0-D3(BJ)": {"imaginary_wavenumber_cm⁻¹": 107, "breaking": [{"bond": "S–H", "length_Å": 1.898, "order": 0.25}, {"bond": "Hf–I", "length_Å": 3.304, "order": 0.27}], "forming": [{"bond": "I–H", "length_Å": 1.741, "order": 0.69}, {"bond": "Hf–S", "length_Å": 2.502, "order": 0.81}], "moving_hydrogen's_intrinsic_charge_e": 0.08, "centre's_intrinsic_charge_e": 0.86, "atoms_Å": "Hf 0.000 0.000 0.000; I -1.052 -2.368 -0.687; I 1.456 0.473 -2.196; I 1.921 0.069 1.860; I -2.078 -0.178 2.562; S -1.468 2.018 -0.178; H -2.087 1.063 1.342; H -2.280 1.362 -1.032"}}, "rates": {"method": "Transition-state theory for this one path, with no tunnelling or recrossing, for a free precursor molecule in 100 Pa of the co-reactant. It's capped where the step or its reverse would outrun the collisions of hard spheres 5 Å across. Where the two bind by over about 90 kJ/mol, most of the precursor can be held as their complex, and reacts more slowly than this. It's the forward rate alone, in the high-pressure limit, so a small molecule at a reactor's pressure can be far slower, and a surface far faster. The rates aren't checked against measurements, and an error of 10 kJ/mol changes one 8-fold at 300 °C. The methods share their entropies, whose error can be tenfold too, and isn't in the spread.", "200 °C": {"log10_of_the_rate_per_s": {"ωB97M-V": -4.6, "PBE0-D3(BJ)": -2.6, "r²SCAN-D4": -2.9, "ωB97M(2)": -5.2, "CCSD(T)": -4.9}, "spread_across_methods_in_powers_of_ten": 2.6, "in_ωB97M-V": {"set_by": "the saddle", "ΔH_kJ_per_mol": 70, "log10_of_the_prefactor_of_exp(−ΔH/RT)_per_s": 3.2}}, "300 °C": {"log10_of_the_rate_per_s": {"ωB97M-V": -3.2, "PBE0-D3(BJ)": -1.5, "r²SCAN-D4": -1.8, "ωB97M(2)": -3.7, "CCSD(T)": -3.5}, "spread_across_methods_in_powers_of_ten": 2.2, "in_ωB97M-V": {"set_by": "the saddle", "ΔH_kJ_per_mol": 72, "log10_of_the_prefactor_of_exp(−ΔH/RT)_per_s": 3.4}}, "400 °C": {"log10_of_the_rate_per_s": {"ωB97M-V": -2.2, "PBE0-D3(BJ)": -0.8, "r²SCAN-D4": -1.0, "ωB97M(2)": -2.6, "CCSD(T)": -2.4}, "spread_across_methods_in_powers_of_ten": 1.8, "in_ωB97M-V": {"set_by": "the saddle", "ΔH_kJ_per_mol": 73, "log10_of_the_prefactor_of_exp(−ΔH/RT)_per_s": 3.5}}}, "species": [{"species": "HfI4", "name": "hafnium tetraiodide", "formula": "HfI4", "spin": "singlet", "starts_relaxed": {"by the learned potential": 16, "by DFT, until clearly higher": 3}, "in_PBE0-D3(BJ)": {"bonds_to_the_centre": [{"ligand": "I", "count": 4, "distances_Å": {"Hf–I": 2.661}, "bond_order": 1.19, "relaxed_force_constant_N_per_m": 181, "ligand's_intrinsic_charge_e": -0.2}], "angles_degrees": {"I–Hf–I": [109, 110]}, "centre's_charge_e": {"intrinsic": 0.8, "Bader": 2.05}, "dipole_moment_D": 0.0, "highest_filled_level_eV": -7.9, "orbital_gap_eV": 5.34, "zero_point_energy_kJ_per_mol": 6.4, "entropy_at_298_K_J_per_mol_K": 426, "strongest_harmonic_infrared_bands_[cm⁻¹,km/mol]": [[218, 96]], "atoms_Å": "Hf 0.000 0.000 0.000; I 0.635 -2.581 0.142; I 0.110 0.802 -2.535; I 1.719 1.421 1.453; I -2.465 0.364 0.937"}}, {"species": "H2S", "name": "hydrogen sulfide", "formula": "H2S", "smiles": "S", "spin": "singlet"}, {"species": "HfI3(SH)", "name": "triiodo(sulfanyl)hafnium", "formula": "HHfI3S", "spin": "singlet", "starts_relaxed": {"by the learned potential": 24, "by DFT, until clearly higher": 3}, "in_PBE0-D3(BJ)": {"bonds_to_the_centre": [{"ligand": "I", "count": 2, "distances_Å": {"Hf–I": 2.673}, "bond_order": 1.15, "relaxed_force_constant_N_per_m": 175, "ligand's_intrinsic_charge_e": -0.23}, {"ligand": "I", "count": 1, "distances_Å": {"Hf–I": 2.662}, "bond_order": 1.2, "relaxed_force_constant_N_per_m": 180, "ligand's_intrinsic_charge_e": -0.19}, {"ligand": "SH", "count": 1, "distances_Å": {"Hf–S": 2.387}, "bond_order": 1.16, "relaxed_force_constant_N_per_m": 218, "ligand's_intrinsic_charge_e": -0.22}], "angles_degrees": {"I–Hf–I": [109, 112], "I–Hf–S": [105, 109]}, "centre's_charge_e": {"intrinsic": 0.87, "Bader": 2.09}, "dipole_moment_D": 0.39, "highest_filled_level_eV": -7.76, "orbital_gap_eV": 5.17, "zero_point_energy_kJ_per_mol": 27.1, "entropy_at_298_K_J_per_mol_K": 451, "strongest_harmonic_infrared_bands_[cm⁻¹,km/mol]": [[124, 22], [218, 68], [357, 32], [489, 21], [2658, 8]], "atoms_Å": "Hf 0.000 0.000 0.000; I -1.700 -1.503 -1.412; I 2.072 -1.508 0.757; I -1.194 1.169 2.073; S 0.787 1.795 -1.362; H 1.309 0.904 -2.232"}}, {"species": "HI", "name": "hydrogen iodide", "formula": "HI", "smiles": "I", "spin": "singlet"}], "run_times": ["search over shapes, conformers and spins, with the learned potential OrbMol-v2, 4 runs (2 to 6 atoms): 10 to 24 s each on 4 vCPUs (AMD EPYC).", "PBE0-D3(BJ) relaxations and vibrations, in the DFT code, 2 runs (5 to 6 atoms): 535 to 1,213 s each on 8 vCPUs (AMD EPYC).", "single points in four functionals, with PBE0's charges and bond orders, in the DFT code, 3 runs (5 to 8 atoms): 107 to 166 s each on 8 vCPUs (AMD EPYC).", "PBE0-D3(BJ) relaxations and vibrations, in the DFT code, 2 runs (2 to 3 atoms): 8 to 9 s each on 4 vCPUs (AMD EPYC).", "single points in four functionals, with PBE0's charges and bond orders, in the DFT code, 2 runs (2 to 3 atoms): 8 to 10 s each on 4 vCPUs (AMD EPYC).", "PBE0 single points without and with spin–orbit coupling, in the DFT code, 2 runs (5 to 8 atoms): 9 to 16 s each on 8 vCPUs (AMD EPYC).", "CCSD(T) in a triple-zeta basis, and MP2 in a quadruple-zeta one, in the DFT code, 2 runs (5 to 6 atoms): 137 to 165 s each on 16 vCPUs (AMD EPYC).", "PBE0 single points without and with spin–orbit coupling, in the DFT code, 3 runs (2 to 6 atoms): 3 to 23 s each on 4 vCPUs (AMD EPYC).", "CCSD(T) in a triple-zeta basis, and MP2 in a quadruple-zeta one, in the DFT code, 2 runs (2 to 3 atoms): 3 to 7 s each on 4 vCPUs (AMD EPYC).", "search for the saddle point, with the learned potential OrbMol-v2 (8 atoms): 72 s on 4 vCPUs (AMD EPYC).", "PBE0-D3(BJ) saddle search and vibrations, in the DFT code (8 atoms): 1,958 s on 8 vCPUs (AMD EPYC).", "CCSD(T) in a triple-zeta basis, and MP2 in a quadruple-zeta one, in the DFT code (8 atoms): 322 s on 32 vCPUs (AMD EPYC)."]}